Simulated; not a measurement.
{"formula": "SrCaNiF6", "space_group": "P-31c", "property": "infrared spectrum", "method": {"name": "r²SCAN+U (U = 2.4 eV on Ni), from the harmonic vibrations at Γ and the Born charges, with those charges from Berry phases, and with the electronic permittivity in HSE06", "program": "dft", "known_error": "In our tests of r²SCAN on 200 measured infrared and Raman lines of 41 crystals, half of the frequencies were within 1.6% and nine in ten within 7%, soft ones worst, but no intensity was compared with a measurement; none of those tests was on a magnet."}, "notes": ["In our tests HSE06's electronic permittivity was 5% below the measured one in MnO, and 7 to 25% below PBEsol+U's in four oxides.", "By symmetry, the optical modes are 3A1g + 8Eg, seen in Raman spectra alone; 5A2u + 9Eu, seen in infrared spectra alone; and 4A1u + 5A2g, seen in neither.", "Only a few kinds of bond are examined in naming a mode's motion, so it may also stretch others.", "The lines are at their harmonic, transverse frequencies. Stability away from Γ wasn't calculated. Intensities are areas, averaged over directions and for a mole of the formula as it's written. A relative one has the largest as 100, and is null where symmetry forbids the line. Brackets give the direction of the field that is absorbed. Only the main shares of the kinetic energy are given.", "The remaining notes are on the crystal's structure and ground state.", "In our tests on five chlorides and bromides, the gap in r²SCAN with a U was up to 1.5 eV too narrow. We have tested no fluoride, whose gap may be several eV too narrow.", "r²SCAN+U can choose the wrong magnetic order, or give one to a crystal that really has none."], "caution": "The crystal's structure or ground state is in some doubt; see the notes after the results.", "values": {"infrared_active_lines": 14, "strongest_line_cm-1": 348, "its_intensity_km_per_mol": 1186, "total_intensity_km_per_mol": 2050, "highest_polar_longitudinal_frequency_cm-1": 489, "lines": [{"frequency_cm-1": 58, "symmetry": "A2u (∥ c)", "relative_intensity": 7, "raman_active": false, "kinetic_energy": "F 64%, Sr 22%"}, {"frequency_cm-1": 90, "symmetry": "Eg", "relative_intensity": null, "raman_active": true, "kinetic_energy": "F 54%, Ni 28%, Ca 18%", "motion": "shifts NiF₆ groups"}, {"frequency_cm-1": 93, "symmetry": "A2g", "relative_intensity": null, "raman_active": false, "kinetic_energy": "F 62%, Ni 32%", "motion": "shifts NiF₆ groups"}, {"frequency_cm-1": 96, "symmetry": "Eu (⊥ c)", "relative_intensity": 1, "raman_active": false, "kinetic_energy": "F 80%, Sr 19%"}, {"frequency_cm-1": 122, "symmetry": "Eu (⊥ c)", "relative_intensity": 1, "raman_active": false, "kinetic_energy": "Sr 75%, F 21%"}, {"frequency_cm-1": 126, "symmetry": "A2g", "relative_intensity": null, "raman_active": false, "kinetic_energy": "Ca 59%, F 31%"}, {"frequency_cm-1": 128, "symmetry": "Eg", "relative_intensity": null, "raman_active": true, "kinetic_energy": "F 94%", "motion": "turns NiF₆ groups"}, {"frequency_cm-1": 152, "symmetry": "Eu (⊥ c)", "relative_intensity": 13, "raman_active": false, "kinetic_energy": "Sr 58%, F 34%"}, {"frequency_cm-1": 157, "symmetry": "A1u", "relative_intensity": null, "raman_active": false, "kinetic_energy": "Sr 92%"}, {"frequency_cm-1": 160, "symmetry": "A2u (∥ c)", "relative_intensity": 0, "raman_active": false, "kinetic_energy": "Ca 44%, F 25%, Ni 16%"}, {"frequency_cm-1": 192, "symmetry": "Eu (⊥ c)", "relative_intensity": 3, "raman_active": false, "kinetic_energy": "F 72%", "motion": "bends NiF₆ groups"}, {"frequency_cm-1": 195, "symmetry": "A1u", "relative_intensity": null, "raman_active": false, "kinetic_energy": "F 100%", "motion": "bends NiF₆ groups"}, {"frequency_cm-1": 204, "symmetry": "Eg", "relative_intensity": null, "raman_active": true, "kinetic_energy": "F 85%", "motion": "bends NiF₆ groups"}, {"frequency_cm-1": 218, "symmetry": "A2g", "relative_intensity": null, "raman_active": false, "kinetic_energy": "F 66%, Ni 34%"}, {"frequency_cm-1": 218, "symmetry": "A1g", "relative_intensity": null, "raman_active": true, "kinetic_energy": "F 100%", "motion": "bends NiF₆ groups"}, {"frequency_cm-1": 227, "symmetry": "A2u (∥ c)", "relative_intensity": 2, "raman_active": false, "kinetic_energy": "F 36%, Sr 34%, Ni 29%"}, {"frequency_cm-1": 253, "symmetry": "Eu (⊥ c)", "relative_intensity": 0, "raman_active": false, "kinetic_energy": "Ni 37%, F 33%, Ca 26%"}, {"frequency_cm-1": 254, "symmetry": "Eg", "relative_intensity": null, "raman_active": true, "kinetic_energy": "Ni 38%, F 34%, Ca 29%", "motion": "bends NiF₆ groups"}, {"frequency_cm-1": 288, "symmetry": "Eu (⊥ c)", "relative_intensity": 2, "raman_active": false, "kinetic_energy": "F 90%"}, {"frequency_cm-1": 291, "symmetry": "Eg", "relative_intensity": null, "raman_active": true, "kinetic_energy": "F 97%"}, {"frequency_cm-1": 317, "symmetry": "Eg", "relative_intensity": null, "raman_active": true, "kinetic_energy": "F 96%"}, {"frequency_cm-1": 318, "symmetry": "Eu (⊥ c)", "relative_intensity": 0, "raman_active": false, "kinetic_energy": "F 95%"}, {"frequency_cm-1": 333, "symmetry": "A2u (∥ c)", "relative_intensity": 4, "raman_active": false, "kinetic_energy": "F 74%, Ca 25%"}, {"frequency_cm-1": 335, "symmetry": "A2g", "relative_intensity": null, "raman_active": false, "kinetic_energy": "F 75%, Ca 19%"}, {"frequency_cm-1": 348, "symmetry": "Eu (⊥ c)", "relative_intensity": 100, "raman_active": false, "kinetic_energy": "F 61%, Ca 22%, Ni 16%"}, {"frequency_cm-1": 355, "symmetry": "Eg", "relative_intensity": null, "raman_active": true, "kinetic_energy": "F 65%, Ca 21%"}, {"frequency_cm-1": 362, "symmetry": "A1g", "relative_intensity": null, "raman_active": true, "kinetic_energy": "F 100%", "motion": "bends NiF₆ groups"}, {"frequency_cm-1": 369, "symmetry": "A2u (∥ c)", "relative_intensity": 38, "raman_active": false, "kinetic_energy": "F 64%, Ni 29%", "motion": "stretches Ni–F antisymmetrically"}, {"frequency_cm-1": 370, "symmetry": "A1u", "relative_intensity": null, "raman_active": false, "kinetic_energy": "F 98%", "motion": "bends NiF₆ groups"}, {"frequency_cm-1": 388, "symmetry": "Eu (⊥ c)", "relative_intensity": 0, "raman_active": false, "kinetic_energy": "F 76%"}, {"frequency_cm-1": 392, "symmetry": "Eg", "relative_intensity": null, "raman_active": true, "kinetic_energy": "F 75%", "motion": "stretches Ni–F antisymmetrically"}, {"frequency_cm-1": 443, "symmetry": "A1g", "relative_intensity": null, "raman_active": true, "kinetic_energy": "F 100%", "motion": "stretches Ni–F symmetrically"}, {"frequency_cm-1": 448, "symmetry": "A1u", "relative_intensity": null, "raman_active": false, "kinetic_energy": "F 95%", "motion": "stretches Ni–F symmetrically"}, {"frequency_cm-1": 474, "symmetry": "A2g", "relative_intensity": null, "raman_active": false, "kinetic_energy": "F 66%, Ni 19%", "motion": "stretches Ni–F antisymmetrically"}]}, "structure": {"cell": {"a": 5.57, "c": 10.249}, "sites": [["Sr", "2b", 0, 0, 0], ["Ca", "2c", "1/3", "2/3", 0.25], ["Ni", "2d", "2/3", "1/3", 0.25], ["F", "12i", 0.0311, 0.3689, 0.6397]], "relaxed_in": "r²SCAN+U (U = 2.4 eV on Ni)", "starting_structure": "a calculated one from the Alexandria database"}, "ground_state": {"method": "r²SCAN+U", "program": "dft", "energy_above_hull_meV_per_atom": 71, "magnetic_order": "ferromagnetic", "kind_of_order_is_decided_in_this_method": false}, "notes_on_the_results": {"notes": ["The Born charges, as means over directions and each element's atoms, are 2.46 for Sr, 2.29 for Ca, 1.99 for Ni and −1.12 for F. A line's dipole needn't follow from the mean Born charges, since their principal values run from −1.48 to −0.71 for F.", "The remaining notes are on the crystal's structure and ground state.", "The magnetic order is undecided, since the lowest states are too close to rank with confidence."]}, "run_times": {"this_property": ["r²SCAN+U finite-difference Γ-point phonons with their ground state (18 atoms, 48 k-points, spin-polarised): 3.2 min on 16 vCPUs (Intel Xeon).", "r²SCAN+U single point with Berry-phase polarisation (18 atoms, 48 k-points, spin-polarised): 20 s on 4 vCPUs (Intel Xeon).", "r²SCAN+U single point with Berry-phase polarisation, 9 runs (18 atoms, 48 k-points, spin-polarised): 20 to 40 s each on 16 vCPUs (Intel Xeon), summing to 3.8 min.", "HSE06 single point (18 atoms, 12 k-points, spin-polarised): 30 s on 16 vCPUs (Intel Xeon).", "HSE06 DFPT permittivity and Born charges with their ground state (18 atoms, 12 k-points, further k-points of its own for the field's response, spin-polarised): 4.6 min on 16 vCPUs (Intel Xeon).", "Together these used 3.2 vCPU-hours."]}}